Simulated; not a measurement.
{"formula": "Ta2Au", "space_group": "Fmmm", "property": "Mössbauer parameters", "of": {"nucleus": "197Au"}, "method": {"name": "r²SCAN", "program": "dft", "known_error": "Those of linear gold(I) were 11 to 38% too small, and those of square-planar gold(III) up to 1.9 mm/s off, most of all where the measured one is near zero."}, "notes": ["Spin–orbit coupling is left out, which can move the gradients at and beside Ta and Au. In our tests it moved some heavy elements' by next to nothing, and Bi's in Bi₂Se₃ by over half.", "The line was fitted to shifts from −1.47 to +2.45 mm/s, so one outside that range may be further off."], "values": {"sites": {"Au": {"isomer_shift_mm_per_s": null, "quadrupole_splitting_mm_per_s": -2.92, "Vzz_1e21_V_per_m2": -26.7, "asymmetry": 0.46, "Vzz_axis": "along c"}}}, "structure": {"cell": {"a": 3.657, "b": 4.302, "c": 13.393}, "sites": [["Ta", "8i", 0, 0, 0.3333], ["Au", "4a", 0, 0, 0]], "relaxed_in": "r²SCAN", "starting_structure": "a calculated one from the Open Quantum Materials Database"}, "ground_state": {"method": "r²SCAN", "program": "dft", "energy_above_hull_meV_per_atom": 32, "magnetic_order": "none"}, "notes_on_the_results": {"notes": ["The parameters are for atoms at rest. Velocities are for the γ ray of 77.3 keV. The splitting has the sign of eQVzz, for the ground level's tabulated quadrupole moment Q of +547 mb (Stone, IAEA, INDC(NDS)-0833, 2021).", "At Au the isomer shift comes out as +3.18 mm/s.", "By Löwdin's projections in the DFT code, Au's d orbitals hold 9.55 electrons, and dxy + dx²−y² − (dxz + dyz)/2 − dz² is +0.05, with z along the axis of Vzz. These counts move charge from anions to cations, so they compare only between sites with like neighbours, and to about 0.03 electron. A positive imbalance makes Vzz more positive, but uneven p orbitals, which aren't counted, often outweigh it.", "The isomer shift is against a source in Pt, from the density at the nucleus by a straight line that is fitted to the measured shifts of 12 sites. It misses those by nearly a fifth of their range, so the shift isn't given as a value."]}, "run_times": {"this_property": ["r²SCAN single point with electric field gradients (3 atoms, 19,773 k-points): 3.0 min on 4 vCPUs (Intel Xeon).", "r²SCAN single point with electric field gradients on a coarser k-mesh as a check (3 atoms, 7,200 k-points): 54 s on 4 vCPUs (Intel Xeon).", "r²SCAN single point (3 atoms, 4,608 k-points): 33 s on 4 vCPUs (Intel Xeon).", "Together these used 18 vCPU-minutes."]}}